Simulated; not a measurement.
{"molecule": "SiI3", "what": "The cross section and rate for the ionisation of triiodosilyl radical by electrons, with its polarisability, in the gas", "formula": "I3Si", "about": "Each species is calculated as one molecule in vacuum, in its lowest form found. Molecules are chosen to fill series, and some have never been made.", "series": ["The ions of MI3, in the gas", "The ions of SiI2X, in the gas", "The ions of SiX3, in the gas", "The ions of SiH₃₋ₙIₙ, in the gas", "The ions of SiMe₃₋ₙIₙ, in the gas", "The ions of SiF₃₋ₙIₙ, in the gas", "The ions of SiCl₃₋ₙIₙ, in the gas", "The ions of SiBr₃₋ₙIₙ, in the gas", "The ions of SiIₙ, in the gas", "The ions of SiI₃₋ₙ(NMe2)ₙ, in the gas", "The ions of SiI₃₋ₙ(OMe)ₙ, in the gas"], "method": {"structure": "The lowest form found of the neutral, a doublet, from starts that the learned potential OrbMol-v2 proposed. It was relaxed in ωB97X-D3(BJ), in PySCF.", "cross_section": "The binary-encounter-Bethe (BEB) model of Kim and Rudd (Phys. Rev. A 50, 3954), a formula with no fitted constant, on the binding and kinetic energies of Hartree–Fock orbitals from PySCF 2.15.1. Those are in def2-TZVP. The level with the largest share (90%) of the orbital that ωB97X-D3(BJ)'s ion lacks is moved to ωB97M-V's vertical ionisation energy, as is any that lies above that, and the others keep Hartree–Fock's energies, which are often too deep. The rates depend strongly on those levels, so they're rougher than the peak. It's the total over all the ions that a collision gives, but leaves out excitation followed by autoionisation. Orbitals of like energies are listed together. Atoms beyond Ne have that basis uncontracted, and SBKJC core potentials, after Huo and Kim (Chem. Phys. Lett. 319, 576). Ionisation from those cores is left out.", "on_G₀W₀'s_levels": "The same sum, on ωB97X-D3(BJ)'s orbitals in that basis, with their binding energies from PySCF's G₀W₀ (density-fitted, by analytic continuation), and with no level moved. Each estimates a band of the photoelectron spectrum, without spin–orbit coupling, though beyond about 20 eV a real band often breaks up into satellites. Levels that DFT puts deeper than 40 eV only keep DFT's energies, and are marked so. A level's make-up is Löwdin's, in the free atoms' orbitals. Each spin has levels of its own, which only roughly stand for the ion's multiplets.", "dipole_and_polarisability": "ωB97M-V without its VV10 term, in PySCF, with all electrons in x2c-TZVPPall and diffuse functions. The polarisability is the electronic part alone, from the dipole in small static fields."}, "checks_against_measurements": ["On 13 measured peak cross sections of main-group molecules (etchants, CO2 and halides of Si, Ga, Ge and Sn), BEB on Hartree–Fock's levels is off by a mean of 1.54 Å² (20.6%), and it misses the limits that were set beforehand (20% in values, 50% in their differences, and 85% of those with the right sign). Its mean signed error is -9.8%, and its largest is 3.71 Å². Its differences between related molecules are 38% off, and 10 of the 11 that are clearly not zero have the right sign. On those 13, BEB on G₀W₀'s levels is off by 22.7%, and misses the limits too. On 7 more (alcohols, oxides of nitrogen and C2H2), which are too few to judge, the two are off by 12.5% and 20.6%, or 16.1% and 19.5% with a rough value for SiMe4.", "The rates, and the cross sections away from the peak, aren't checked.", "On 240 measured photoelectron bands up to 20 eV, of 50 small closed-shell molecules with no metal (matched in order), G₀W₀ is off by a mean of 0.24 eV (1.6%) and at most 1.0 eV, which passes the limit of 3% that was set beforehand. On 58 measured first bands of closed shells, many with heavy atoms, G₀W₀ is off by a mean of 0.15 eV (1.3%) and at most 0.5 eV, which passes the limit of 3% that was set beforehand. Radicals' aren't checked.", "On 16 measured polarisabilities (of hydrides, halides, three metallocenes and OsO4), ωB97M-V is off by a mean of 0.31 Å³ (3.6%), which passes the limit of 6% that was set beforehand, as do its trends. It had no case like this one, so this counts as unchecked."], "vertical_ionisation_energy_eV": {"ωB97M-V": 7.99, "PBE0-D3(BJ)": 8.02, "r²SCAN-D4": 7.99, "B2GP-PLYP-D3(BJ)": 7.91, "CCSD(T)": 7.91}, "Hartree–Fock_orbitals_[binding_eV,kinetic_eV,electrons]": [[9.0, 15.1, 1, "moved to the ionisation energy"], [10.1, 14.3, 2], [10.4, 13.8, 4], [10.9, 13.2, 2], [11.1, 12.9, 2], [11.6, 11.3, 1], [12.6, 11.0, 1], [12.9, 12.9, 2], [13.2, 13.1, 2], [16.7, 11.3, 1], [18.0, 10.9, 1], [24.7, 10.4, 4], [26.0, 8.3, 2]], "BEB_cross_section_Å²": {"8 eV": 0.00154, "10 eV": 0.35, "12 eV": 1.98, "15 eV": 5.59, "20 eV": 10.5, "30 eV": 15.7, "50 eV": 18.5, "70 eV": 18.1, "100 eV": 16.4, "200 eV": 11.8, "500 eV": 6.42, "1000 eV": 3.77}, "its_peak": {"eV": 54, "Å²": 18.5}, "BEB_rate_coefficient_for_Maxwellian_electrons_m³_per_s": {"kT = 2 eV": {"value": 1e-15, "with_the_methods'_highest_and_lowest_ionisation_energies": [1e-15, 1e-15]}, "kT = 3 eV": {"value": 7.1e-15, "with_the_methods'_highest_and_lowest_ionisation_energies": [7.1e-15, 7.2e-15]}, "kT = 5 eV": {"value": 3.9e-14, "with_the_methods'_highest_and_lowest_ionisation_energies": [3.9e-14, 3.9e-14]}, "kT = 10 eV": {"value": 1.7e-13, "with_the_methods'_highest_and_lowest_ionisation_energies": [1.7e-13, 1.7e-13]}}, "on_G₀W₀'s_levels": {"G₀W₀_levels_[binding_eV,kinetic_eV,electrons,make-up]": [[8.4, 15.2, 1, "54% I 5p, 29% Si 3p"], [9.7, 14.5, 2, "100% I 5p"], [10.0, 14.0, 4, "99% I 5p"], [10.5, 13.2, 4, "99% I 5p"], [11.2, 11.2, 1, "79% I 5p"], [11.7, 11.0, 1, "65% I 5p, 31% Si 3p"], [12.2, 13.0, 2, "70% I 5p, 22% Si 3p"], [12.5, 13.1, 2, "70% I 5p, 22% Si 3p"], [15.7, 11.3, 1, "43% I 5p, 34% Si 3s"], [16.2, 11.1, 1, "40% Si 3s, 36% I 5p"], [21.4, 10.6, 4, "86% I 5s"], [22.4, 8.4, 2, "72% I 5s, 20% Si 3s"]], "BEB_cross_section_Å²": {"10 eV": 0.335, "12 eV": 2.49, "15 eV": 6.58, "20 eV": 11.8, "30 eV": 17.5, "50 eV": 20.3, "70 eV": 19.7, "100 eV": 17.8, "200 eV": 12.7, "500 eV": 6.86, "1000 eV": 4.02}, "its_peak": {"eV": 52, "Å²": 20.3}, "BEB_rate_coefficient_for_Maxwellian_electrons_m³_per_s": {"kT = 2 eV": 1.2e-15, "kT = 3 eV": 8.3e-15, "kT = 5 eV": 4.5e-14, "kT = 10 eV": 1.9e-13}, "agreement": "Its first level, at 8.36 eV, is 3% above ωB97M-V's vertical ionisation energy without its spin–orbit shift. Its peak is 10% above that on Hartree–Fock's levels, and its rate at kT = 3 eV is 17% above theirs."}, "in_ωB97M-V": {"dipole_moment_D": 0.23, "mean_polarisability_Å³": 20.6}, "atoms_in_ωB97X-D3(BJ)_Å": "Si 0.000 0.000 0.000; I -1.582 1.174 1.394; I 0.012 0.950 -2.218; I 2.209 0.127 0.965", "run_times": ["ωB97X-D3(BJ) relaxations of a neutral species, with its vibrations, and its single points in four functionals and with spin–orbit coupling, and its ions at that structure, its Hartree–Fock orbitals and its dipole in small fields, in PySCF (4 atoms): 413 s on 8 vCPUs (AMD EPYC).", "ωB97X-D3(BJ) single points of a neutral and its cation, with the neutral's Hartree–Fock orbitals and G0W0 levels, in PySCF (4 atoms): 88 s on 4 vCPUs (AMD EPYC)."]}